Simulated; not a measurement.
{"title": "GaCl(g) → GaCl*, on GaP(001)-2×4 with mixed dimers", "sort": "adsorption of a growth species", "process": "epitaxy on GaP from the vapour, or its doping, pretreatment or contamination", "equation": "GaCl(g) → GaCl*", "surface": "GaP(001)-2×4 with mixed dimers: one Ga–P dimer on a whole layer of paired Ga atoms. It is clean. In the equation, * marks a group on the surface.", "molecules": ["gallium monochloride"], "series": [{"series": "adsorption of a growth species, as the reaction changes (crystal: GaP; face: (001)-2×4 with mixed dimers; cover: none)", "what_changes": "the reaction", "here": "GaCl(g) → GaCl*"}, {"series": "adsorption of a growth species, as the crystal changes (reaction: GaCl(g) → GaCl*; face: (001)-2×4 with mixed dimers; cover: none)", "what_changes": "the crystal", "here": "GaP"}, {"series": "adsorption of a growth species, as the face changes (reaction: GaCl(g) → GaCl*; crystal: GaP; cover: none)", "what_changes": "the face", "here": "(001)-2×4 with mixed dimers"}], "method": {"slab": "The slab has 7 atomic layers, and was built at the bulk's r²SCAN+rVV10 lattice constants. Its lowest two layers are held, as is the underside's ending of H on three dangling bonds in four. The top's reconstruction and cover were chosen, and weren't tested against others. For this record DFT relaxed all but the 56 held atoms of the slab's 124 (Ga₅₀P₅₀H₂₄), in a periodic cell of 15.38 by 15.38 Å at 90° (2.36 nm²) that is 25 Å high. Any DFT that went into making the slab beforehand, as for its lattice constants, was done in our DFT code, another plane-wave PAW code.", "dft": "Plane-wave PAW DFT in VASP 6.6.1, with a cutoff of 500 eV, the single k-point (0.25, 0.25), Gaussian smearing of 0.02 eV and a dipole correction. Each gas is one molecule in a box, at the same cutoff. The PAW datasets are VASP's Cl_h, Ga_d, H_GW and P_h, whose projectors are applied in real space on slabs. Structures were converged on r²SCAN+rVV10's own forces, to 0.03 eV/Å unless a doubt says otherwise, by our optimiser, in which a learned potential only chooses the next point. Each energy is then a single point from a fresh start, with its total moment held at a whole number. Where a closed shell on a slab had orbitals that polarise easily, or a narrow gap, a start with opposed moments was tried too, and a triplet if that won, if the gap was narrow or, in r²SCAN+rVV10, if one atom had filled and empty levels close together. A molecule with a small gap was tried at other total moments. Other methods began from r²SCAN+rVV10's moments, and on a slab kept an open shell's total. The lowest state is given, and that search can miss a lower one. The values in HSE06-D3(BJ), rev-vdW-DF2 and RPBE are such single points on r²SCAN+rVV10's structures, and not those methods' own minima or saddles. RPBE has no dispersion term, so can put a state that dispersion binds, as it does a large adsorbed molecule, far too high. Short launches in RPBE start each run, seed its spins, and print the charges of r²SCAN+rVV10's orbitals, which they then hold still. Their energies and forces, of which VASP can warn, aren't used.", "search": "Where a state's sites or forms were searched, that was done with the potential PET-MAD (PET-MAD-S 1.6, learned from r²SCAN without spin), with D3(BJ) added. DFT relaxed the lowest few, and its lowest is given, passing over any that were seen to have split or swapped atoms. A lower form may exist. The potential also began with the molecule inside the surface's bonds, and from the forms that like molecules took on like faces."}, "known_errors": ["This sort of step hasn't been checked against measurements. Where 17 of our saddles' energies from the gas were set against experiments, mostly for small molecules on silicon and metals, r²SCAN+rVV10 was off by 0.38 eV on average (70% of their mean size), and too low in 16. On the same structures the error was 0.30 eV (55%) in rev-vdW-DF2, 0.28 eV (51%) in RPBE. These checks, and any counts of repeated searches, are from calculations in our DFT code, another code. On our DFT code's structures for 81 cases, VASP's barriers and energies differed from that code's by a mean 0.016 eV in r²SCAN+rVV10 (1.4% of their mean size), by 0.009 eV or less in HSE06-D3(BJ) and RPBE (under 1%), and by 0.031 eV in rev-vdW-DF2 (3%). In the 38 quickest of 64 cases that were repeated whole, r²SCAN+rVV10's values differed by a median 0.013 eV (1%). But three of those searches ended with another path or site, and had values up to fourfold, or 1.5 eV, apart.", "In our DFT code, a finer k-mesh moved barriers and reaction energies by under 0.01 eV on average (under 1%), and by 0.17 eV at most.", "Energies are electronic ones, extrapolated to no smearing, with no zero-point, thermal or entropy terms and no spin–orbit coupling. They hold for this slab and coverage, and the slab's size wasn't varied for this case."], "doubts": ["Some of these results are doubtful; see the notes after them."], "values": [{"quantity": "adsorption energy", "definition": "The energy with the molecule in the lowest place that was found, less that of the surface and the molecule apart, so it's negative where it binds. No path from the gas was calculated. Forms in which its metal takes a lattice atom's site, or its ligand passes to the surface, can lie lower, and were passed over.", "eV": {"r²SCAN+rVV10": -1.46, "HSE06-D3(BJ)": -1.48, "rev-vdW-DF2": -0.98, "RPBE": -0.45}, "agreement": "The slab's 3 methods with dispersion agree on the sign, and span 0.50 eV, or 34% of r²SCAN+rVV10's value. RPBE, without dispersion, has the same sign as r²SCAN+rVV10."}], "notes": ["HSE06-D3(BJ)'s exact exchange is on VASP's coarser grid (PRECFOCK = Fast). "], "states": {"about": "All of these are r²SCAN+rVV10's, unless a key names another method. An atom's number is its place in the cell, and a bonded neighbour is any atom within about 1.3 times the sum of the covalent radii, which at a saddle can be a mere contact. A slab's gap and edges are those of the whole thin slab at its k-points, surface states and underside included, so they aren't the material's own. Those points omit Γ, so they can overstate even the slab's gap, and serve only to compare states. Where a molecule has no bound empty level, its LUMO is a state of its box. The dipole is the whole cell's, and is positive where its positive end is on top. Bader's charges are from VASP's smooth valence density, in basins that critic2 found, and in tests lay up to 0.23 e from those of our DFT code (about 6% of Si's, and 10% of H's). ", "each": [{"state": "the surface", "formula": "Ga₅₀P₅₀H₂₄", "forms_relaxed_by_dft": 1, "gap_eV": {"r²SCAN+rVV10": 1.48, "HSE06-D3(BJ)": 1.93}, "band_edges_from_the_vacuum_eV": {"r²SCAN+rVV10": {"highest_filled": -4.89, "lowest_empty": -3.42}, "HSE06-D3(BJ)": {"highest_filled": -5.05, "lowest_empty": -3.12}}, "dipole_e_Å": -0.29}, {"state": "GaCl in the gas", "formula": "GaCl", "bonded_neighbours_Å": {"Ga1": "Cl2 2.21", "Cl2": "Ga1 2.21"}, "bader_charges_e": {"Ga1": 0.64, "Cl2": -0.64}, "homo_lumo_gap_eV": {"r²SCAN+rVV10": 4.63, "HSE06-D3(BJ)": 5.14}}, {"state": "GaCl on the surface", "formula": "Ga₅₁P₅₀H₂₄Cl", "forms_relaxed_by_dft": 9, "bonded_neighbours_Å": {"Ga125": "Cl126 2.20, P3 2.28, Ga15 2.40", "Cl126": "Ga125 2.20"}, "bader_charges_e": {"Ga125": 0.75, "Cl126": -0.63}, "gap_eV": {"r²SCAN+rVV10": 1.47, "HSE06-D3(BJ)": 1.91}, "band_edges_from_the_vacuum_eV": {"r²SCAN+rVV10": {"highest_filled": -5.12, "lowest_empty": -3.65}, "HSE06-D3(BJ)": {"highest_filled": -5.28, "lowest_empty": -3.36}}, "dipole_e_Å": -0.61, "positions_Å": "P3 6.65 8.69 15.76; Ga15 10.13 9.66 13.69; Ga125 8.55 9.92 15.48; Cl126 8.70 11.69 16.78"}]}, "notes_on_the_results": {"doubts": ["With the molecule on it, the slab's own P3–Ga15 parted, so the adsorption energy includes that opening."]}, "run_times": ["relaxations with the learned potential PET-MAD and D3(BJ), 2 runs (126 atoms): 179 to 514 s each on 8 vCPUs (Intel Xeon).", "r²SCAN+rVV10 relaxation in VASP, with the learned potential PET-MAD choosing the steps, 10 runs (124 to 126 atoms): 1,368 to 13,747 s each on 32 vCPUs (AMD EPYC, Intel Xeon).", "r²SCAN+rVV10 single point in VASP, after a rough start in RPBE, 10 runs (124 to 126 atoms): 587 to 1,860 s each on 32 vCPUs (AMD EPYC, Intel Xeon).", "rev-vdW-DF2 single point in VASP, after a rough start in RPBE, 2 runs (124 to 126 atoms): 591 to 837 s each on 16 vCPUs (AMD EPYC).", "RPBE single point in VASP, after a rough start in RPBE, 2 runs (124 to 126 atoms): 557 to 680 s each on 16 vCPUs (AMD EPYC, Intel Xeon).", "HSE06-D3(BJ) single point in VASP, after a rough start in RPBE, 2 runs (124 to 126 atoms): 3,429 to 3,948 s each on 32 vCPUs (AMD EPYC, Intel Xeon).", "r²SCAN+rVV10 relaxation of a molecule in VASP, with the learned potential PET-MAD choosing the steps (2 atoms): 158 s on 8 vCPUs (AMD EPYC).", "r²SCAN+rVV10 single point of a molecule in VASP, after a rough start in RPBE (2 atoms): 181 s on 8 vCPUs (AMD EPYC).", "rev-vdW-DF2 single point of a molecule in VASP, after a rough start in RPBE (2 atoms): 80 s on 8 vCPUs (AMD EPYC).", "RPBE single point of a molecule in VASP, after a rough start in RPBE (2 atoms): 27 s on 8 vCPUs (AMD EPYC).", "HSE06-D3(BJ) single point of a molecule in VASP, after a rough start in RPBE (2 atoms): 45 s on 8 vCPUs (AMD EPYC)."]}